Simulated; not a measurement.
{"formula": "YIrGe", "space_group": "P-62m", "property": "orbital make-up of the electronic states", "method": {"name": "r²SCAN, with Löwdin's projections of the states", "program": "our DFT code", "known_error": "In our tests on 61 crystals, our DFT code and VASP agreed within 0.05 eV on a centre and 1 point on a share nine times in ten, but another choice of orbitals often changes a share by 10 to 60% of itself, and typically moves a centre by 0.1 eV, or by 0.3 for an early metal's d and 0.7 for a metal's p."}, "notes": ["Our DFT code projects the states on free atoms' orbitals, made orthogonal by Löwdin's method, and our own script averages over energy, so counts and shares are approximate.", "A shell's centre is the mean energy of the middle 80% of its filled states, over all its element's atoms, and its marks are the means around their 10% and 90% points. Its count includes its share of the bonds, so a formally empty shell has one too.", "Energies are from the Fermi level, and states are counted down to −12 eV, or −17 for Y 4d, Ge 4s and Ge 4p. A shell may have gaps between its marks, so its centre is a mean and needn't be a level. Weight in a distant band can pull a mark far out, and the centre too.", "Densities of states are of both spins, and are converged to about 5%, except beside narrow peaks and in dips. Those at the Fermi level are averaged over about 0.1 eV, so beside a steep edge they take in its tail.", "The rest of the states lies in shells that aren't named, such as most elements' outer s, or in no orbital, as between the atoms. Most metals' empty p shells aren't projected on, so their neighbours' counts and shares take in part of that weight.", "The d shell of Y is wide enough to take in part of the neighbours' states, so its weight in the filled states and at the Fermi level can be too high.", "These states are calculated without spin–orbit coupling, which would split Ir 5d."], "caution": "The crystal's structure or ground state is in some doubt; see the notes after the results.", "values": {"filled_shells": {"Y 4d": {"electrons_per_atom": 2.2, "centre_eV": -2.71, "lower_mark_eV": -7.6, "upper_mark_eV": -0.6}, "Ir 5d": {"electrons_per_atom": 8.0, "centre_eV": -2.7, "lower_mark_eV": -4.8, "upper_mark_eV": -1.1}, "Ge 4s": {"electrons_per_atom": 1.3, "centre_eV": -9.18, "lower_mark_eV": -10.5, "upper_mark_eV": -5.2}, "Ge 4p": {"electrons_per_atom": 3.0, "centre_eV": -3.13, "lower_mark_eV": -5.6, "upper_mark_eV": -0.7}}, "states_at_the_fermi_level_per_eV_per_atom": 0.27, "mean_states_per_eV_per_atom_in_ranges_from_the_fermi_level": {"−1.5 to 0 eV": 0.65, "−0.3 to 0 eV": 0.33, "0 to 0.3 eV": 0.24, "0 to 1.5 eV": 0.41}, "shares_at_the_fermi_level_percent": {"Ir 5d": 39, "Y 4d": 31, "Ge 4p": 23, "Ge 4s": 1, "the rest": 6}, "states_at_the_fermi_level_per_eV_per_atom_of_its_element": {"Y 4d": 0.25, "Ir 5d": 0.32, "Ge 4s": 0.011, "Ge 4p": 0.19}}, "structure": {"cell": {"a": 6.885, "c": 4.028}, "sites": [["Y", "3f", 0.4173, 0, 0], ["Ir", "3g", 0.7625, 0, 0.5], ["Ge", "1a", 0, 0, 0], ["Ge", "2d", "1/3", "2/3", 0.5]], "relaxed_in": "r²SCAN", "starting_structure": "a calculated one from the Open Quantum Materials Database"}, "ground_state": {"method": "r²SCAN", "program": "our DFT code", "energy_above_hull_meV_per_atom": 32, "magnetic_order": "none"}, "notes_on_the_results": {"notes": ["Within 1.5 eV of the Fermi level the density of states, per eV and atom and averaged over about 0.1 eV, is highest (1.05) at −0.95 eV. Within 1.5 eV of the Fermi level it is lowest (0.22) at +0.20 eV.", "The remaining notes are on the crystal's structure and ground state.", "The crystal lies 32 meV per atom above another structure of this formula, one from the Materials Project in space group Pnma."]}, "run_times": {"this_property": ["Our DFT code, r²SCAN single point with density of states (9 atoms, 324 k-points, 1,936-point k-mesh for the density of states): 2.0 min on 4 vCPUs (Intel Xeon)."]}}